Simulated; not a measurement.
{"formula": "CsCr2SnO8", "space_group": "C2/m", "property": "magnetic ground state among collinear orders", "method": {"name": "r²SCAN+U (U = 1 eV on Cr)", "program": "dft", "known_error": "On oxides and halides with a U in our tests, it told rightly whether a magnet has a net moment or is an antiferromagnet in 158 of 184, missed measured ordered moments by 0.3 μB on average, and gave an order to 10 of 11 that really have none. Its competing phases and elements may have used any of our builds. Put on one zero, their energies agreed within 0.13 meV per atom in nine of ten, but about one magnetic run in fifty ended in another state."}, "notes": ["The moments are spins alone, and a site's is that within a sphere whose radius is about 0.4 of its atom's shortest bond.", "A label such as O2 counts that element's sites, in the structure's order.", "The values with spin–orbit coupling rest on a further run, with no atom moved and the spins started along c. All the others leave it out.", "The polarisation is averaged over about 0.1 eV."], "caution": "Some of these results are doubtful; see the notes after them.", "values": {"magnetic_order": "ferromagnetic", "kind_of_order_is_decided_in_this_method": false, "net_moment_μB_per_formula_unit": 1.0, "magnetisation_T": 0.056, "site_moments_μB": {"Cr": 0.42, "O2": -0.03}, "spin_polarisation_at_fermi_level_percent": 100, "whole_band_gap_of_the_insulating_spin_eV": 3.29, "with_spin_orbit": {"sizes_of_spin_moments_μB": {"Cr": 0.42}, "net_spin_moment_μB_per_formula_unit": 1.0}, "without_it_on_the_same_k_points": {"sizes_of_spin_moments_μB": {"Cr": 0.42}, "net_spin_moment_μB_per_formula_unit": 1.0}, "list_of_orders": [{"order": "parallel spins", "energy_meV_per_magnetic_atom": 0}, {"order": "spins opposed in none of the Cr–Cr pairs at 4.09 Å, none at 4.72 Å, all at 5.44 Å and none at 7.09 Å", "energy_meV_per_magnetic_atom": 0.2}, {"order": "spins opposed in none of the Cr–Cr pairs at 4.09 Å, half at 4.72 Å, none at 5.44 Å and none at 7.09 Å", "energy_meV_per_magnetic_atom": 7.1}, {"order": "spins opposed in none of the Cr–Cr pairs at 4.09 Å, half at 4.72 Å, all at 5.44 Å and all at 7.09 Å", "energy_meV_per_magnetic_atom": 7.1}, {"order": "spins opposed in all of the Cr–Cr pairs at 4.09 Å, none at 4.72 Å, none at 5.44 Å and all at 7.09 Å", "energy_meV_per_magnetic_atom": 24}]}, "structure": {"cell": {"a": 8.75, "b": 5.62, "c": 8.603, "beta": 97.34}, "sites": [["Cs", "2a", 0, 0, 0], ["Cr", "4i", 0.3835, 0, 0.6915], ["Sn", "2c", 0, 0, 0.5], ["O", "4i", 0.2347, 0, 0.5475], ["O", "4i", 0.324, 0, 0.8596], ["O", "8j", 0.0102, 0.2523, 0.3283]], "relaxed_in": "r²SCAN+U (U = 1 eV on Cr)", "starting_structure": "a calculated one from the Alexandria database"}, "ground_state": {"method": "r²SCAN+U", "program": "dft", "energy_above_hull_meV_per_atom": 79}, "notes_on_the_results": {"notes": ["By their coarse meshes of k-points, the list's energies can be several meV off.", "The magnetic order is undecided, since the lowest states are too close to rank with confidence. One of them has opposed spins and no net moment, and the values are for another.", "This is the lowest state found from 19 collinear starts. The list's distances and energies, per Cr, are from rougher runs with fewer k-points, on the structure relaxed from parallel spins. With the full k-points, and relaxed only where that promised a gain, the best other state lies 0.3 meV per Cr higher. The list leaves out further states, from +7.1 up.", "The electrons with a U may settle in several states, and this is the lowest that a search found in this cell.", "The ground state's Fermi level lies about 0.5 eV above a gap of about 2.0 eV, with 1 electron between them for every 12 atoms. It is a half-metal, with its gap in the minority spin.", "The crystal comes out as a metal with its U, which suits insulators: a U favours moments, and an order of charges or orbitals that would open a gap can be missed."]}}